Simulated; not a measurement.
{"formula": "Ta2AlC", "space_group": "P6_3/mmc", "property": "the optical frequencies, with the atoms that move in each", "method": {"name": "lattice dynamics at Γ, starting from the crystal as relaxed in BEEF-vdW", "program": "VASP 6.6.1", "run_in": "BEEF-vdW", "as_run": ["VASP calculated the vibrations at Γ from displacements in BEEF-vdW, for the relaxed crystal."], "in_general": "The harmonic frequencies at the zone centre of the primitive cell are calculated in the ground state's own method and magnetic order, for a metal or an insulator. They leave out the longitudinal shift, anharmonicity and the rest of the zone, so they can't show that a crystal is stable. Against 15 or more crystals' measurements, r²SCAN's and HSE06's highest frequency was typically 2 or 3% off, more if soft. Our DFT code gives the force constants, or VASP the forces on displaced atoms, from which our own scripts take them. The scripts impose the crystal's symmetry and the acoustic sum rule, and find the modes."}, "notes": ["VASP calculated the vibrations at Γ from displacements in BEEF-vdW, for the relaxed crystal."], "values": {"lowest_optical_vibration_at_Γ_in_cm⁻¹": 64, "highest_vibration_at_Γ_without_the_longitudinal_shift_in_cm⁻¹": 658}, "structure": {"cell": {"a": 3.091, "c": 13.958}, "sites": [["Ta", "4f", "1/3", "2/3", 0.5902], ["Al", "2c", "1/3", "2/3", 0.25], ["C", "2a", 0, 0, 0]], "relaxed_in": "BEEF-vdW", "starting_structure": "a calculated one from the Materials Project"}, "notes_on_the_results": {"notes": ["Optical vibrations at Γ in cm⁻¹, each with the element that has the largest share of its kinetic energy: 64 (×2, 97% Ta), 95 (97% Ta), 113 (×2, 89% Ta), 129 (×2, 100% Ta), 166 (94% Ta), 187 (×2, 93% Al), 188 (×2, 89% Al), 193 (100% Ta), 337 (94% Al), 352 (93% Al), 632 (97% C), 634 (97% C), 658 (×2, 97% C), 658 (×2, 97% C).", "Each element's frequency in cm⁻¹, if one of its atoms moved in every primitive cell, all in step, with the other atoms held, as a root mean square over sites and directions: Ta 141, Al 243 and C 640. That leaves out the forces between an atom and its own copies, the nearest 3.1 Å away, so an atom that moved alone could be far faster. The root mean square of all the frequencies at Γ, with the three acoustic ones as zero, is 357 cm⁻¹."]}, "run_times": {"this_calculation": ["VASP, BEEF-vdW forces in one displaced cell for Γ phonons, 5 runs (8 atoms, 1,024 k-points): 2.0 to 7.5 min each on 16 vCPUs, summing to 24 min."]}}